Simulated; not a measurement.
{"fragment": "Si2H6", "formula": "Si2H6", "covered_by": "Me-amd*, 4 in the cell, or 2.7 a nm²", "abbreviations": {"Me-amd": "N,N'-dimethylacetamidinate, C4H9N2"}, "face": "CoSi₂(111)", "about": "Part of a network of reactions for the thermal atomic layer deposition of CoSi2 on itself. The slab was cut from the crystal at rev-vdW-DF2's lattice (a = 5.349 Å), and is 10.7 Å thick, with its lowest 50% of atoms held and Si outermost. In rev-vdW-DF2 it had the lowest surface energy of 18 endings of 9 low-index faces that aren't polar, each in its smallest cell, at chemical potentials midway between those of the film's equilibria with its two neighbouring solids. In rev-vdW-DF2's tests of this slab with Cl, CO and an adatom, a finer k-mesh than the energies' moved an energy of adsorption by up to 0.02 eV (1.6%), a wider cell (where the site was the same) by 0.01 eV (1.2%), and more held layers by 0.09 eV (7.5%), where the percentages are of those energies' mean size.", "method": "Plane-wave PAW DFT in our DFT code. rev-vdW-DF2 made the structures and vibrations, from starts that learned potentials proposed, and r²SCAN+rVV10, optB88-vdW and RPBE are single points on those structures. optB88-vdW is close kin to rev-vdW-DF2, so their agreement shows little. RPBE has no dispersion, so it binds large fragments too weakly, to the slab and to each other. A star marks what is adsorbed. Energies are electronic, with no zero-point energy unless they say so. PET-MAD ran with D3 dispersion. The slab is Co48Si96, with its lowest 72 atoms held, in a cell of 1.49 nm² by 30 Å, with a dipole correction. Its k-mesh is 2×2 shifted for structures and 3×3 shifted for energies, which are extrapolated from a Gaussian smearing of 0.2 eV. Each energy had a search for lower electronic states. rev-vdW-DF2's also tested for a magnet, and the other methods have spin only where it found one. In a bond or a structure the slab's atoms are marked (s) and the layer's (l), and z is from the slab's highest atom under the layer alone. Atoms count as bonded within 1.22 times the sum of their covalent radii plus 0.1 Å, and hollows of different stacking aren't told apart. Wavenumbers are with the slab held still, so by the reduced mass the stretch of a bond to one of its atoms is too low, by up to about half where that atom is much the lighter. The layer is held still too, so the stretch of a heavy atom's bond to one of its light atoms can be several times too low. The layer's copies are spectators, and whatever the equation names is added to them. Every structure has that same count, which stay whole on the slab but are arranged anew, and its energy is taken against the layer alone, as its own search arranged it, which needn't be the lowest way. What is added can squeeze the spectators into the rest of a small cell, which can cost more than on a wide face at this coverage. Only a metal atom that is added, bare or in a complex, may bond to spectators, and not if one of its ligands is their like. Any other bond to one counts as another species, and so as another step. Whether such a layer would form, or last at a process's temperature, isn't tested here.", "the_layer_alone_in_rev-vdW-DF2": {"copies_by_their_bonds": {"N to 1 Co; N to 1 Si": 3, "N to 1 Co and 1 Si; N to 1 Si": 1}}, "known_errors": ["Against 9 binding energies of H, O and small molecules on Ru, Rh and Ir, derived from measurements, the mean absolute error was 0.33 eV (29% of the mean size) in rev-vdW-DF2, 0.49 (43%) in r²SCAN+rVV10, 0.33 (29%) in optB88-vdW and 0.29 (25%) in RPBE. In rev-vdW-DF2, all of them were too strong. RPBE's error is mostly that of NH₃ and two alkanes, which it binds too weakly or not at all. In rev-vdW-DF2, 7 differences between them of over 0.2 eV (0.61 on average) were 25% off, and 100% had the right sign. So rev-vdW-DF2 missed our pass mark (0.2 eV and 25%, with differences under 50% off and 85% right in sign). Trends between faces are barely tested. No measured case had a halogen, a precursor or a large ligand, or was on Mo or a compound.", "That check is of clean faces. Among spectators only two values were checked, water's binding among O on Ru and CO's barrier to burning among O on Rh (with 0.44 of a layer, against the measured 0.5), and the mean absolute error was 0.18 eV (20% of the mean size) in rev-vdW-DF2, 0.33 (37%) in r²SCAN+rVV10, 0.18 (21%) in optB88-vdW and 0.27 (30%) in RPBE. These are too few for a pass.", "A lower arrangement may exist. A fragment that is no step's reactant has seldom had such a start.", "Of 161 random states and tops on covered faces, a search twice as long from another seed found one lower by over 0.1 eV for 29 (18%), by 1.12 eV at most, and only a higher one for 25. It found one for 1 of the 2 that had none.", "In 14 random cases with no spin in the narrower cells, VASP's r²SCAN+rVV10 gave the saddles' heights over their two ends within 0.008 eV of this program's on average (1.0% of their mean size), and 0.04 eV at worst."], "search": "The learned potential PET-MAD relaxed 56 starts, and then 32 changes to the lowest. The starts brought the free molecule down onto the layer or into a hole in it, or took its poses from the clean face, so a lower form may lie behind a barrier. Another learned potential relaxed the lowest again. DFT relaxed 4 of the proposed structures.", "reaction": "Si2H6(g) → Si2H6*", "its_energy_eV": {"covered": {"rev-vdW-DF2": -0.63, "r²SCAN+rVV10": -0.45, "optB88-vdW": -0.9, "RPBE": -0.15, "range": "0.75 eV, 141% of their mean size (0.45 eV without RPBE)", "signs": "agree"}, "clean": {"rev-vdW-DF2": -0.35, "r²SCAN+rVV10": -0.33, "optB88-vdW": -0.43, "RPBE": 0.19}}, "rise_from_the_clean_face_eV": {"rev-vdW-DF2": -0.29, "r²SCAN+rVV10": -0.11, "optB88-vdW": -0.47, "RPBE": -0.34, "range": "0.36 eV, 119% of their mean size (0.36 eV without RPBE)", "signs": "agree"}, "in_rev-vdW-DF2": {"bonded": "it lies clear of the slab", "bonded_on_the_clean_face": "no bond to the slab", "bonds_to_the_slab_Å": "none, and the nearest contact is 3.36 Å", "own_bonds_Å": {"Si1–H2": 1.5, "Si1–H3": 1.49, "Si1–H4": 1.49, "Si1–Si5": 2.35, "Si5–H6": 1.5, "Si5–H7": 1.49, "Si5–H8": 1.5}, "bader_charge_e": -0.01, "bader_charges_e": {"Si1": 1.99, "H2": -0.66, "H3": -0.62, "H4": -0.64, "Si5": 1.87, "H6": -0.65, "H7": -0.65, "H8": -0.65}, "work_function_eV": {"the_layer_alone": 2.35, "with_it": 2.58}, "wavenumbers_cm-1": "35 41 49 57 70 111 183 358 378 414 602 611 805 882 896 911 918 925 2117 2133 2136 2140 2154 2158", "to_the_nearest_spectators_Å": ["H7–H(l) 2.37", "H7–H(l) 3.10", "Si1–C(l) 3.71"], "structure_Å": "Si1 0.00 0.00 4.13; H2 0.30 -1.22 4.95; H3 0.61 -0.13 2.78; H4 -1.49 0.10 4.01; Si5 0.82 1.87 5.29; H6 0.27 1.90 6.69; H7 0.44 3.15 4.63; H8 2.31 1.84 5.39; H(l) -1.51 3.44 3.30; H(l) -0.15 5.86 3.24; C(l) 3.53 -1.11 3.91"}, "notes": ["Some of the clean face's values are from a cell of another width."], "run_times": ["a search for a fragment's layers with the learned potential PET-MAD (249 atoms): 7,604 s on 16 vCPUs (AMD EPYC).", "anneals by molecular dynamics, and relaxations with a learned potential, and not DFT (204 atoms): 134 s on one shared H100.", "relaxations with a learned potential, and not DFT, 2 runs (204 to 212 atoms): 2 to 4 s each on one shared H100.", "rev-vdW-DF2 relaxation of a slab in our DFT code, 8 runs (204 to 212 atoms): 228 to 845 s each on 16 vCPUs (AMD EPYC, Intel Xeon).", "rev-vdW-DF2 single point on a slab in our DFT code, with a search for lower electronic states, 2 runs (204 to 212 atoms): 369 to 492 s each on 32 vCPUs (AMD EPYC, Intel Xeon).", "a search for a fragment's poses with the learned potential PET-MAD (152 atoms): 424 s on 16 vCPUs (AMD EPYC).", "a search for a fragment's poses among spectators with the learned potential PET-MAD (212 atoms): 1,272 s on 16 vCPUs (AMD EPYC).", "r²SCAN+rVV10 single point on a slab in our DFT code, with a search for lower electronic states, 2 runs (204 to 212 atoms): 309 to 687 s each on 32 vCPUs (Intel Xeon).", "optB88-vdW single point on a slab in our DFT code, with a search for lower electronic states, 2 runs (204 to 212 atoms): 70 to 76 s each on 32 vCPUs (AMD EPYC).", "RPBE single point on a slab in our DFT code, with a search for lower electronic states, 2 runs (204 to 212 atoms): 49 to 142 s each on 32 vCPUs (AMD EPYC, Intel Xeon).", "rev-vdW-DF2 single point on a slab in our DFT code, with a search for lower electronic states (204 atoms): 116 s on 16 vCPUs (Intel Xeon).", "rev-vdW-DF2 force constants of an adsorbate by finite differences in our DFT code, 2 runs (212 atoms): 602 to 2,374 s each on 16 vCPUs (AMD EPYC, Intel Xeon)."]}